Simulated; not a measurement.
{"formula": "Cd2ZnCl6", "space_group": "C2/c", "property": "orbital make-up of the electronic states", "method": {"name": "r²SCAN+rVV10, with Löwdin's projections of the states", "program": "our DFT code", "known_error": "In our tests on 61 crystals, our DFT code and VASP agreed within 0.05 eV on a centre and 1 point on a share nine times in ten, but another choice of orbitals often changes a share by 10 to 60% of itself, and typically moves a centre by 0.1 eV, or by 0.3 for an early metal's d and 0.7 for a metal's p."}, "notes": ["Our DFT code projects the states on free atoms' orbitals, made orthogonal by Löwdin's method, and our own script averages over energy, so counts and shares are approximate.", "A shell's centre is the mean energy of the middle 80% of its filled states, over all its element's atoms, and its marks are the means around their 10% and 90% points. Its count includes its share of the bonds, so a formally empty shell has one too.", "In our tests against measurement (in arXiv:1505.05245 and arXiv:2007.11150), r²SCAN put the d states of Zn and Cd 1.6 to 3.2 eV too high.", "Energies are from the valence-band top, and states are counted down to −17 eV. A shell may have gaps between its marks, so its centre is a mean and needn't be a level. Weight in a distant band can pull a mark far out, and the centre too.", "The shares of the highest filled and the lowest empty state are means over any states that are degenerate with them. Those within 0.3 eV can differ, since a flatter band nearby can outweigh that state.", "The remaining notes are on the crystal's structure and ground state.", "The gap of a halide in r²SCAN+rVV10 is typically 25 to 35% too narrow, by our tests."], "caution": "Some of these results are doubtful; see the notes after them.", "values": {"filled_shells": {"Cd 4d": {"electrons_per_atom": 10.0, "centre_eV": -6.53, "lower_mark_eV": -6.8, "upper_mark_eV": -5.9}, "Zn 3d": {"electrons_per_atom": 10.0, "centre_eV": -5.19, "lower_mark_eV": -5.4, "upper_mark_eV": -4.0}, "Cl 3p": {"electrons_per_atom": 5.7, "centre_eV": -1.46, "lower_mark_eV": -3.8, "upper_mark_eV": -0.2}}, "shares_within_0.3_eV_of_the_valence_band_top_percent": {"Cl 3p": 95, "Cd 4d": 4, "Zn 3d": 1, "the rest": 1}, "shares_within_0.3_eV_of_the_conduction_band_bottom_percent": {"Cl 3p": 18, "the rest": 81}, "shares_of_the_highest_filled_state_percent": {"Cl 3p": 96, "Cd 4d": 3, "Zn 3d": 1, "the rest": 1}, "shares_of_the_lowest_empty_state_percent": {"Cl 3p": 16, "the rest": 83}}, "structure": {"cell": {"a": 15.293, "b": 11.797, "c": 6.396, "beta": 128.82}, "sites": [["Cd", "8f", 0.2236, 0.0829, 0.4582], ["Zn", "4e", 0, 0.3175, 0.25], ["Cl", "8f", 0.1331, 0.4209, 0.6309], ["Cl", "8f", 0.1146, 0.2613, 0.1553], ["Cl", "8f", 0.1254, 0.0893, 0.6544]], "relaxed_in": "r²SCAN+rVV10", "starting_structure": "a calculated one from the Alexandria database"}, "ground_state": {"method": "r²SCAN+rVV10", "program": "our DFT code", "energy_above_hull_meV_per_atom": 60, "magnetic_order": "none"}, "notes_on_the_results": {"notes": ["The rest of the states lies in shells that aren't named, such as most elements' outer s, or in no orbital, as between the atoms. At the conduction-band bottom it is so large that the named shells are a poor description. Most metals' empty p shells aren't projected on, so their neighbours' counts and shares take in part of that weight.", "The remaining notes are on the crystal's structure and ground state.", "The crystal's relaxation moved far from the starting structure."]}, "run_times": {"this_property": ["Our DFT code, r²SCAN+rVV10 single point with density of states (18 atoms, 36 k-points, 441-point k-mesh for the density of states): 61 s on 16 vCPUs (Intel Xeon)."]}}